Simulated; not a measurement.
{"formula": "Pd3AuSn", "space_group": "Cmcm", "property": "plasma frequency and Fermi velocity", "method": {"name": "r²SCAN", "program": "The DFT code and BoltzTraP2 26.3.1", "known_error": "In our tests on 28 metals, its plasma frequencies missed the measured ones by 13% in the median and were mostly too high, most of all in the magnets Fe and FeSn, at 1.7 and 2.6 times the measured."}, "notes": ["BoltzTraP2 interpolated the bands from 10489 irreducible k-points. The sums over the Fermi surface are at 300 K, without spin–orbit coupling. The plasma frequency is Drude's, unscreened. All electrons are taken to have one mean free path λ, which isn't calculated. Correlations that make electrons heavier are left out."], "values": {"plasma_frequency_eV": 4.98, "rms_fermi_velocity_1e5_m_per_s": 6.69, "resistivity_times_mean_free_path_1e-16_ohm_m2": 14.3, "lowest_plasma_frequency_eV": 4.32, "highest_plasma_frequency_eV": 5.93, "resistivity_times_mean_free_path_along_best_axis_1e-16_ohm_m2": 10.8, "resistivity_times_mean_free_path_along_worst_axis_1e-16_ohm_m2": 18.7}, "structure": {"cell": {"a": 4.569, "b": 12.863, "c": 5.733}, "sites": [["Pd", "4c", 0, 0.0018, 0.25], ["Pd", "8f", 0, 0.188, 0.5023], ["Au", "4c", 0, 0.382, 0.25], ["Sn", "4c", 0, 0.6218, 0.25]], "relaxed_in": "r²SCAN", "starting_structure": "a calculated one from the Alexandria database"}, "ground_state": {"method": "r²SCAN", "program": "dft", "energy_above_hull_meV_per_atom": 92, "magnetic_order": "none"}, "notes_on_the_results": {"notes": ["The plasma frequency is 5.93 eV along a, 4.54 along c and 4.32 along b, with a root mean square of 4.98. On their own k-mesh, these sums have 0.36 states per eV and atom at the Fermi level.", "The resistivity times λ is 10.8 × 10⁻¹⁶ Ω m² along a, 15.5 along c and 18.7 along b, with a harmonic mean of 14.3."]}, "run_times": {"this_property": ["r²SCAN single point with band energies, 24 runs (10 atoms, 270 k-points): from 11 s (bands at 320 k-points) to 40 s (bands at 1,049 k-points) on 16 vCPUs, summing to 8.4 min.", "BoltzTraP2, band interpolation and Boltzmann transport, 4 runs (10 atoms, 6 bands): from 7 s (99 irreducible k-points) to 14 s (1,384 irreducible k-points) on 4 vCPUs (AMD EPYC), summing to 43 s.", "BoltzTraP2, band interpolation and Boltzmann transport, 2 runs (10 atoms, 6 bands): 49 s (3,852 irreducible k-points) and 6.0 min (10,489 irreducible k-points) on 32 vCPUs (AMD EPYC).", "Together these used 5.9 vCPU-hours."]}}